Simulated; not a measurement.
{"formula": "AgPO3", "space_group": "P2_1/c", "property": "band gap", "method": {"name": "HSE06, without phonons or spin–orbit coupling, but for the values that name the coupling", "program": "dft", "known_error": "In our tests on 80 compounds of Cu or Ag, HSE06 missed the measured gap by 0.35 eV on average, and was usually too narrow."}, "notes": ["Coordinates of k are in the reciprocal axes of the conventional cell.", "The remaining notes are on the crystal's structure and ground state.", "A crystal with this formula and space group has been made, but this one began from another, predicted structure, and needn't have the same arrangement of atoms."], "caution": "The crystal's structure or ground state is in some doubt; see the notes after the results.", "values": {"band_gap_eV": 3.82, "gap_type": "indirect", "valence_top_at": "zone-boundary point k = (0.5, 0, 0)", "conduction_bottom_at": "Γ", "least_direct_gap_eV": 4.17, "least_direct_gap_at": "Γ", "band_gap_with_spin_orbit_eV": 3.78}, "structure": {"cell": {"a": 5.826, "b": 4.278, "c": 11.271, "beta": 109.72}, "sites": [["Ag", "4e", 0.1685, 0.1391, 0.4221], ["P", "4e", 0.3563, 0.6277, 0.6709], ["O", "4e", 0.1174, 0.0072, 0.1679], ["O", "4e", 0.3841, 0.7743, 0.5564], ["O", "4e", 0.4335, 0.6309, 0.2868]], "relaxed_in": "r²SCAN", "starting_structure": "a calculated one from the Materials Project"}, "ground_state": {"method": "r²SCAN", "program": "dft", "energy_above_hull_meV_per_atom": 14, "band_gap_eV": 2.56, "magnetic_order": "none"}, "notes_on_the_results": {"notes": ["The gap with spin–orbit coupling is HSE06's, less the 0.04 eV that the coupling takes from the gap in r²SCAN on this structure.", "The remaining notes are on the crystal's structure and ground state.", "The crystal's relaxation moved far from the starting structure.", "The crystal lies 14 meV per atom above another structure of this formula, a measured one (COD 2229539) in space group P2_1/c too but with its atoms arranged differently."]}, "run_times": {"this_property": ["HSE06 single point with band energies (20 atoms, 40 k-points, bands at 4 k-points): 19 s on 16 vCPUs (AMD EPYC).", "r²SCAN+SOC single point with band energies (20 atoms, 36 k-points, with a search for the band edges over many further k-points): 15 s on 16 vCPUs (AMD EPYC).", "Together these used 9.1 vCPU-minutes.", "Of these, the runs added for a study of the band edges with spin–orbit coupling (methods run: r²SCAN+SOC) used 4.0 vCPU-minutes.", "A calculation may also rest on runs that weren't added for it."]}}